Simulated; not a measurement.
{"formula": "C10H6CuN4NiS4", "space_group": "P4_2/mmc", "property": "orbital make-up of the electronic states", "method": {"name": "r²SCAN+rVV10, with Löwdin's projections of the states", "program": "our DFT code", "known_error": "In our tests on 61 crystals, our DFT code and VASP agreed within 0.05 eV on a centre and 1 point on a share nine times in ten, but another choice of orbitals often changes a share by 10 to 60% of itself, and typically moves a centre by 0.1 eV, or by 0.3 for an early metal's d and 0.7 for a metal's p."}, "notes": ["Our DFT code projects the states on free atoms' orbitals, made orthogonal by Löwdin's method, and our own script averages over energy, so counts and shares are approximate.", "A shell's centre is the mean energy of the middle 80% of its filled states, over all its element's atoms, and its marks are the means around their 10% and 90% points. Its count includes its share of the bonds, so a formally empty shell has one too.", "Energies are from the valence-band top, and states are counted down to −12 eV. A shell may have gaps between its marks, so its centre is a mean and needn't be a level. Weight in a distant band can pull a mark far out, and the centre too.", "The shares of the highest filled and the lowest empty state are means over any states that are degenerate with them. Those within 0.3 eV can differ, since a flatter band nearby can outweigh that state.", "The rest of the states lies in shells that aren't named, such as most elements' outer s, or in no orbital, as between the atoms. Most metals' empty p shells aren't projected on, so their neighbours' counts and shares take in part of that weight.", "The remaining notes are on the crystal's structure and ground state.", "r²SCAN+rVV10 can choose the wrong magnetic order, or give one to a crystal that really has none."], "caution": "Some of these results are doubtful; see the notes after them.", "structure": {"cell": {"a": 6.777, "c": 16.115}, "sites": [["Cu", "2e", 0, 0, 0.25], ["Ni", "2c", 0, 0.5, 0], ["C", "4h", 0.5, 0.5, 0.2127], ["C", "8o", 0, 0.3948, 0.1859], ["C", "8o", 0, 0.3986, 0.3291], ["N", "8o", 0, 0.2957, 0.2575], ["H", "4h", 0.5, 0.5, 0.1465], ["H", "8o", 0, 0.3148, 0.3861], ["S", "8o", 0, 0.2725, 0.093]], "relaxed_in": "r²SCAN+rVV10", "starting_structure": "a measured one from the Crystallography Open Database"}, "values": {"filled_shells": {"Cu 3d": {"electrons_per_atom": 9.3, "centre_eV": -3.91, "lower_mark_eV": -6.1, "upper_mark_eV": -2.7}, "Ni 3d": {"electrons_per_atom": 8.7, "centre_eV": -1.74, "lower_mark_eV": -4.2, "upper_mark_eV": -0.5}, "C 2p": {"electrons_per_atom": 2.4, "centre_eV": -5.98, "lower_mark_eV": -9.9, "upper_mark_eV": -2.5}, "N 2p": {"electrons_per_atom": 3.1, "centre_eV": -6.13, "lower_mark_eV": -9.5, "upper_mark_eV": -2.7}, "H 1s": {"electrons_per_atom": 0.6, "centre_eV": -8.12, "lower_mark_eV": -10.3, "upper_mark_eV": -5.6}, "S 3p": {"electrons_per_atom": 4.3, "centre_eV": -3.63, "lower_mark_eV": -7.0, "upper_mark_eV": -1.5}}, "shares_within_0.3_eV_of_the_valence_band_top_percent": {"Ni 3d": 42, "S 3p": 33, "C 2p": 13, "N 2p": 10, "the rest": 1}, "shares_within_0.3_eV_of_the_conduction_band_bottom_percent": {"Cu 3d": 52, "N 2p": 26, "C 2p": 4, "S 3p": 3, "H 1s": 2, "Ni 3d": 1, "the rest": 12}, "shares_of_the_highest_filled_state_percent": {"S 3p": 40, "Ni 3d": 36, "C 2p": 15, "N 2p": 9, "the rest": 1}, "shares_of_the_lowest_empty_state_percent": {"Cu 3d": 52, "N 2p": 25, "C 2p": 4, "S 3p": 3, "H 1s": 2, "Ni 3d": 1, "the rest": 13}}, "ground_state": {"method": "r²SCAN+rVV10", "program": "our DFT code", "energy_above_hull_meV_per_atom": 326, "magnetic_order": "antiferromagnetic"}, "notes_on_the_results": {"notes": ["What a shell has below the lowest energy that is counted, as in the 2s bands of N, O and F, is left out, so its count can be short. That limit may run through a band here, so the marks and centres of H 1s may depend on it.", "The remaining notes are on the crystal's structure and ground state.", "Calculated moments can open a gap as narrow as this crystal's in one that is really a metal, as r²SCAN's do in TaSe₂, though a real gap may also be wider."]}, "run_times": {"this_property": ["Our DFT code, r²SCAN+rVV10 single point with density of states (104 atoms, 3×3×3 k-mesh, 144-point k-mesh for the density of states, spin-polarised): 6.8 min on 16 vCPUs (AMD EPYC)."]}}